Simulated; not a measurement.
{"formula": "Nb2AuN", "space_group": "Cmcm", "property": "Bader charges", "method": {"name": "r²SCAN, with Bader's analysis of the density", "program": "our DFT code", "known_error": "In our tests on over 100 crystals, our DFT code's and VASP's mean charges of an element differed by 0.01 e in the median, and by about 0.3 e at most, in perchlorates, where our DFT code's match a calculation with all the electrons."}, "notes": ["A Bader charge is not an oxidation state: in a salt it's usually smaller, and in an alloy it also counts how the atoms share the space.", "Our own script averages the atoms' charges, and gives any maximum of the density on a bond between two like atoms of a non-metal or metalloid to those atoms.", "Electrons between the atoms, as in an electride, count as an atom's unless the density has a maximum there.", "The values leave out spin–orbit coupling."], "values": {"mean_charges_e": {"Nb": 1.36, "Au": -0.97, "N": -1.75}, "mean_basin_volumes_Å3": {"Nb": 13.4, "Au": 20.6, "N": 9.9}}, "structure": {"cell": {"a": 3.031, "b": 17.071, "c": 4.425}, "sites": [["Nb", "4c", 0, 0.1128, 0.25], ["Nb", "4c", 0, 0.2924, 0.25], ["Au", "4c", 0, 0.4547, 0.25], ["N", "4c", 0, 0.7008, 0.25]], "relaxed_in": "r²SCAN", "starting_structure": "a calculated one from the Alexandria database"}, "ground_state": {"method": "r²SCAN", "program": "our DFT code", "energy_above_hull_meV_per_atom": 59, "magnetic_order": "none"}, "run_times": {"this_property": ["Our DFT code, r²SCAN single point with Bader charges (8 atoms, 972 k-points): 37 s on 4 vCPUs (Intel Xeon)."]}}